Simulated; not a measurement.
{"material": "amorphous Hf₀.₆Si₀.₄O₂ on InP", "family": "amorphous insulators on silicon, germanium and other cubic channels", "design": {"channel": "InP", "host": "Hf", "guest": "Si", "share": 0.4, "nitrogen": 0}, "what": "one cell of amorphous Hf₀.₆Si₀.₄O₂", "formula": "Hf21O70Si14", "method": "Quenched from the melt with the learned potential PET-MAD, which also gave the vibrations, and relaxed with its cell in r²SCAN (our DFT code). The gap with vibrations is from one snapshot, so its difference from the gap at rest is noisy. A gap is at Γ. It passes over one filled level for every 20 anions, and up to as many empty ones that are spread over fewer than ten atoms. The optical permittivity is from r²SCAN in VASP.", "check_against_measurements": {"summary": "This method failed its check, against internal photoemission from one group on 12 channels and photoemission from seven groups on silicon. Between channels, a change in the insulator's conduction edge over the channel's valence edge was 0.68 eV off (root mean square), where 0.5 was allowed and predicting no change gives 0.70. A change of insulator was 0.69 eV off for electrons, against 0.64, and 0.87 for holes, against 0.92. Without silica, both were about twice as far off as predicting no change. Against internal photoemission, the conduction edges of insulators other than silica lay 0.5 eV too low on silicon, on average, and 0.5 eV too high on germanium. Barriers for holes were 0.7 eV too high on average, and Al₂O₃'s and HfO₂'s on silicon 0.9 to 2.3 eV too high. Nine of the alloy channels weren't compared, SiGe among them. The channel's gap, which the barrier for electrons subtracts, is unchecked, as are the density, the permittivity and the bonds.", "properties": {}}, "caveats": ["By our own rule, a cell is partly crystallised if its cations' strongest Bragg peak is over half a perfect crystal's. Glassy ones have 0.15 to 0.4 of it, and some lie between.", "The hybrid's gaps of these glasses can miss those of real films by about 2 eV either way. Silica's is 9.9 eV against a measured 8.9 (Afanas'ev and Stesmans, 2000)."], "quench_ps": 13.8, "partly_crystallised": false, "density_g_cm3": 5.82, "optical_permittivity_zz": 3.132, "gap_ev": {"r2scan": 4.897, "hse06": 6.076, "dielectric_dependent_pbe0": 7.546, "dielectric_dependent_pbe0_with_vibrations": 7.311}, "cations": {"Hf": {"anions_around": 5.81, "median_bond_angstrom": 2.072}, "Si": {"anions_around": 4.0, "median_bond_angstrom": 1.624}}, "largest_force_left_ev_angstrom": 0.029, "structure_from_learned_potential": {"lattice_angstrom": [[11.49, 0.0, 0.0], [0.0, 11.49, 0.0], [0.0, 0.0, 11.49]], "sites_fractional": [["O", 0.2058, 0.0344, 0.553], ["Hf", 0.3214, 0.7246, 0.1456], ["Hf", 0.7139, 0.5354, 0.3073], ["O", 0.9879, 0.7002, 0.325], ["Hf", 0.0859, 0.082, 0.4143], ["O", 0.9347, 0.1744, 0.9916], ["O", 0.7543, 0.1403, 0.7116], ["Hf", 0.5686, 0.0583, 0.104], ["O", 0.7407, 0.2699, 0.9128], ["O", 0.4482, 0.9365, 0.623], ["Hf", 0.1476, 0.1494, 0.6799], ["O", 0.9446, 0.114, 0.2995], ["O", 0.421, 0.7549, 0.468], ["Hf", 0.317, 0.0689, 0.9424], ["O", 0.8685, 0.8735, 0.9002], ["O", 0.8443, 0.756, 0.4839], ["O", 0.025, 0.3107, 0.167], ["O", 0.6726, 0.4894, 0.9382], ["O", 0.2712, 0.4088, 0.4708], ["Hf", 0.6978, 0.8782, 0.9197], ["O", 0.6886, 0.7024, 0.9342], ["O", 0.7903, 0.6947, 0.7127], ["Hf", 0.7787, 0.069, 0.3416], ["O", 0.6387, 0.2087, 0.1361], ["O", 0.2711, 0.1361, 0.7958], ["O", 0.1665, 0.3169, 0.6555], ["O", 0.0279, 0.6932, 0.6356], ["Si", 0.1842, 0.3758, 0.3633], ["O", 0.623, 0.4584, 0.1821], ["O", 0.7503, 0.6696, 0.1691], ["O", 0.0943, 0.4893, 0.3512], ["Si", 0.3718, 0.4848, 0.9932], ["Si", 0.2576, 0.4137, 0.6104], ["Si", 0.925, 0.8155, 0.3816], ["O", 0.0873, 0.8657, 0.8516], ["O", 0.1759, 0.0728, 0.2485], ["O", 0.9676, 0.3781, 0.8875], ["O", 0.5908, 0.4828, 0.6908], ["Si", 0.4877, 0.6897, 0.3666], ["O", 0.3296, 0.9573, 0.3614], ["Hf", 0.6652, 0.8158, 0.2318], ["O", 0.8814, 0.8827, 0.6712], ["O", 0.7974, 0.0103, 0.4936], ["O", 0.4892, 0.1117, 0.9494], ["O", 0.5012, 0.3057, 0.3415], ["O", 0.1279, 0.2518, 0.391], ["Si", 0.9399, 0.4187, 0.168], ["Hf", 0.3217, 0.8891, 0.5215], ["O", 0.02, 0.9132, 0.4171], ["O", 0.4486, 0.3689, 0.0448], ["Si", 0.297, 0.9972, 0.2299], ["Hf", 0.0732, 0.51, 0.9367], ["O", 0.0022, 0.1429, 0.5552], ["O", 0.1973, 0.6606, 0.2375], ["Si", 0.7891, 0.7898, 0.6081], ["Si", 0.6079, 0.306, 0.4337], ["O", 0.1738, 0.6821, 0.4593], ["Hf", 0.998, 0.9997, 0.9323], ["O", 0.3911, 0.5582, 0.1144], ["O", 0.7032, 0.2107, 0.395], ["Si", 0.8752, 0.2948, 0.9538], ["Si", 0.1102, 0.6306, 0.342], ["O", 0.8656, 0.4635, 0.2761], ["O", 0.0084, 0.086, 0.7716], ["O", 0.5392, 0.2794, 0.7906], ["Si", 0.1591, 0.6664, 0.5992], ["Hf", 0.0399, 0.1337, 0.146], ["O", 0.6686, 0.4344, 0.4321], ["O", 0.2701, 0.889, 0.1457], ["Hf", 0.7908, 0.5872, 0.0185], ["O", 0.4772, 0.7632, 0.2417], ["O", 0.5209, 0.7509, 0.7558], ["Hf", 0.6358, 0.1422, 0.8321], ["Hf", 0.4295, 0.4229, 0.2405], ["O", 0.3936, 0.069, 0.1521], ["Hf", 0.9566, 0.7411, 0.7875], ["Hf", 0.5868, 0.5979, 0.8154], ["Hf", 0.2388, 0.7814, 0.8397], ["O", 0.6367, 0.9921, 0.2615], ["O", 0.5597, 0.2862, 0.5649], ["O", 0.9674, 0.9855, 0.0985], ["O", 0.9128, 0.6185, 0.9051], ["Hf", 0.6256, 0.3498, 0.0422], ["O", 0.2364, 0.4554, 0.9653], ["O", 0.2674, 0.3752, 0.2494], ["Si", 0.5541, 0.8674, 0.6837], ["O", 0.657, 0.8382, 0.5912], ["O", 0.7016, 0.0463, 0.9722], ["O", 0.6125, 0.9552, 0.7832], ["O", 0.113, 0.644, 0.8361], ["Hf", 0.8776, 0.0561, 0.6382], ["O", 0.3353, 0.9151, 0.8818], ["O", 0.8311, 0.3815, 0.0693], ["O", 0.4414, 0.5441, 0.8866], ["O", 0.1507, 0.0833, 0.0052], ["O", 0.3824, 0.3936, 0.6691], ["O", 0.2093, 0.5429, 0.6429], ["O", 0.61, 0.8737, 0.0739], ["Si", 0.5193, 0.3614, 0.6775], ["O", 0.989, 0.5302, 0.0933], ["O", 0.6331, 0.6925, 0.3684], ["O", 0.2792, 0.7043, 0.9839], ["O", 0.4504, 0.5572, 0.3462], ["O", 0.2446, 0.7727, 0.6518], ["O", 0.8241, 0.872, 0.2946]]}, "structure_after_r2scan": {"lattice_angstrom": [[11.013, -0.135, 0.02], [-0.135, 11.445, 0.028], [0.02, 0.028, 11.911]], "sites_fractional": [["O", 0.2098, 0.0209, 0.5554], ["Hf", 0.2999, 0.7204, 0.1406], ["Hf", 0.7256, 0.5445, 0.3025], ["O", 0.9857, 0.6935, 0.3415], ["Hf", 0.101, 0.075, 0.412], ["O", 0.9481, 0.1861, 0.9803], ["O", 0.7597, 0.1584, 0.7085], ["Hf", 0.5762, 0.0584, 0.0951], ["O", 0.7436, 0.2771, 0.9104], ["O", 0.426, 0.9134, 0.6286], ["Hf", 0.1537, 0.1292, 0.6789], ["O", 0.9465, 0.106, 0.3024], ["O", 0.4201, 0.7587, 0.4507], ["Hf", 0.3167, 0.0499, 0.9497], ["O", 0.8564, 0.8825, 0.8829], ["O", 0.8326, 0.7497, 0.4885], ["O", 0.0303, 0.3067, 0.1697], ["O", 0.6868, 0.4938, 0.9398], ["O", 0.286, 0.3995, 0.476], ["Hf", 0.6769, 0.8772, 0.9064], ["O", 0.7023, 0.7061, 0.9414], ["O", 0.7764, 0.6893, 0.7166], ["Hf", 0.7741, 0.0686, 0.3478], ["O", 0.6508, 0.2091, 0.1333], ["O", 0.2675, 0.0825, 0.7978], ["O", 0.1919, 0.2949, 0.6596], ["O", 0.0103, 0.6967, 0.6344], ["Si", 0.1899, 0.3757, 0.3747], ["O", 0.6339, 0.4646, 0.1795], ["O", 0.7632, 0.6773, 0.1668], ["O", 0.099, 0.4901, 0.3795], ["Si", 0.3827, 0.4874, 0.9876], ["Si", 0.2622, 0.4088, 0.6092], ["Si", 0.9209, 0.811, 0.3917], ["O", 0.0891, 0.8669, 0.8524], ["O", 0.1738, 0.0801, 0.241], ["O", 0.9743, 0.4004, 0.8895], ["O", 0.6147, 0.4831, 0.6984], ["Si", 0.4831, 0.6942, 0.3498], ["O", 0.2981, 0.9571, 0.364], ["Hf", 0.6681, 0.8194, 0.2198], ["O", 0.8717, 0.8806, 0.6669], ["O", 0.7817, 0.0106, 0.4967], ["O", 0.4839, 0.1232, 0.9543], ["O", 0.5004, 0.313, 0.334], ["O", 0.1332, 0.2481, 0.3967], ["Si", 0.9506, 0.4187, 0.1622], ["Hf", 0.3012, 0.8658, 0.518], ["O", 0.0232, 0.9072, 0.4252], ["O", 0.4567, 0.3746, 0.0435], ["Si", 0.2868, 0.9893, 0.2305], ["Hf", 0.092, 0.5327, 0.9371], ["O", 0.0093, 0.1291, 0.5529], ["O", 0.2082, 0.6588, 0.2646], ["Si", 0.7793, 0.7824, 0.6096], ["Si", 0.6072, 0.3149, 0.4279], ["O", 0.1748, 0.6933, 0.4802], ["Hf", 0.9876, 0.0073, 0.9289], ["O", 0.3874, 0.5646, 0.104], ["O", 0.7008, 0.2141, 0.3953], ["Si", 0.8845, 0.3056, 0.9478], ["Si", 0.1146, 0.6308, 0.3658], ["O", 0.8757, 0.4653, 0.2664], ["O", 0.0021, 0.0799, 0.7676], ["O", 0.53, 0.2767, 0.7722], ["Si", 0.1477, 0.6583, 0.6182], ["Hf", 0.0305, 0.1299, 0.1457], ["O", 0.676, 0.4427, 0.4224], ["O", 0.2416, 0.8792, 0.1571], ["Hf", 0.8059, 0.5952, 0.0253], ["O", 0.4677, 0.7656, 0.2288], ["O", 0.5431, 0.7701, 0.7872], ["Hf", 0.6356, 0.1513, 0.8236], ["Hf", 0.4317, 0.4272, 0.2311], ["O", 0.3953, 0.0477, 0.1518], ["Hf", 0.952, 0.7502, 0.7856], ["Hf", 0.6135, 0.6006, 0.8174], ["Hf", 0.2383, 0.7762, 0.8479], ["O", 0.6404, 0.9939, 0.2503], ["O", 0.5541, 0.3033, 0.555], ["O", 0.9351, 0.9955, 0.0877], ["O", 0.933, 0.6459, 0.9204], ["Hf", 0.6394, 0.3518, 0.0461], ["O", 0.2465, 0.4479, 0.9536], ["O", 0.2629, 0.3848, 0.2565], ["Si", 0.5465, 0.8716, 0.6879], ["O", 0.6423, 0.8283, 0.5945], ["O", 0.6977, 0.047, 0.9571], ["O", 0.6054, 0.9755, 0.7676], ["O", 0.1194, 0.6398, 0.8045], ["Hf", 0.8705, 0.0568, 0.6338], ["O", 0.3504, 0.8842, 0.9286], ["O", 0.8396, 0.3808, 0.0669], ["O", 0.4522, 0.5585, 0.8883], ["O", 0.1476, 0.071, 0.0113], ["O", 0.3916, 0.4268, 0.6683], ["O", 0.1824, 0.5239, 0.6304], ["O", 0.6113, 0.876, 0.0664], ["Si", 0.5259, 0.3717, 0.6712], ["O", 0.0029, 0.5324, 0.0923], ["O", 0.6336, 0.7007, 0.3522], ["O", 0.2114, 0.6847, 0.9946], ["O", 0.4497, 0.5588, 0.3344], ["O", 0.2456, 0.7606, 0.666], ["O", 0.8246, 0.8698, 0.3038]]}, "run_times": ["r²SCAN and HSE06 on the channel's crystal in our DFT code (8 atoms): 28 s on 16 vCPUs (AMD EPYC).", "melt, quench and vibrations of the glass with PET-MAD, 6 runs (105 atoms): 1,187 to 1,259 s each on 4 vCPUs (Intel Xeon).", "r²SCAN relaxation of the glass in our DFT code, 6 runs (105 atoms): 178 to 429 s each on 16 vCPUs (AMD EPYC, Intel Xeon).", "levels of the glass in our DFT code, once with HSE06 and twice with dielectric-dependent PBE0, 6 runs (105 atoms): 356 to 573 s each on 16 vCPUs (AMD EPYC, Intel Xeon).", "melt and quench of the insulator on the channel with PET-MAD, 10 runs (250 atoms): 572 to 1,605 s each on 16 vCPUs (AMD EPYC, Intel Xeon).", "r²SCAN relaxation of the stack in our DFT code, 10 runs (250 atoms): 247 to 760 s each on 16 vCPUs (AMD EPYC, Intel Xeon)."]}